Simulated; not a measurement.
{"what": "The passage of one Cd atom through monolayer 1H-MoSe₂ with O in place of one Se of the upper face.", "series": ["Metals through monolayer 1H-MoSe₂ with O in place of one Se of the upper face (the metal changes)", "Cd through openings in monolayer 1H-MoSe₂ (the opening changes)", "Cd through sheets with O in place of one chalcogen of the upper face (the sheet changes)"], "method": "Plane-wave PAW DFT in our DFT code, with a smooth cutoff about 540 eV, Gaussian smearing of 0.01 eV, a dipole correction and a search for lower electronic states at each minimum and top. Structures, and every value that names no other method, are from r²SCAN+rVV10 on Γ alone, at its own lattice constant. The values of HSE06+rVV10, rev-vdW-DF2, RPBE are single points at those structures, and not their own minima or saddles. HSE06's rVV10 has our DFT code's own fitted damping. RPBE has no dispersion. Each value under energies includes the change that r²SCAN+rVV10 gave on a Γ-centred 3×3 k-mesh. The periodic cell is neutral, with one guest, and the sheet free-standing, with no substrate, metal film or field. Energies are static, with no zero-point or thermal terms, and with collinear spin and no spin–orbit coupling.", "search": "The learned potential PET-MAD-S 1.6 proposed the structures: it dropped the atom on up to ten spots of each face (or of one, where they're alike) and put it at 16 random places in the sheet, all within 2.5 Å of the defect's middle, and relaxed 14 ways through, of which 2 had their minima relaxed in DFT. The minima and tops given here were then relaxed in r²SCAN+rVV10, with every atom free and the cell fixed, the tops by a climbing elastic band. The atom was also dropped into the widest channel in r²SCAN+rVV10 itself. The path is the lowest over all those hops, which may be joined through copies by symmetry. Hops that looked far lower than the highest weren't climbed. No path was tried on which the atom stays behind in place of one of the sheet's, so a lower route may exist.", "lab_check": "The barriers are unchecked, as we found no measured one for a metal's passage through a known opening. Against related measurements, mostly on supported sheets or bulk crystals, r²SCAN+rVV10 missed two of our marks. Taking a top under the free atom's energy plus 0.3 eV as passable, it gave 4 of 5 reported outcomes (3 of them inferred with DFT's help), but not the only one that was blocked, Au at bilayer silica. For K on graphene it gave a binding 46% (0.46 eV) stronger, and a height just over 7% lower, than those on graphite, against marks of 25% and 7%. It met our marks on 6 bond lengths in graphene's holes (1.2% off on average; 4 are EXAFS fits of N-doped carbon powders) and on adatoms' sites and magnetism (5 of 6 right, but not Co's site).", "known_errors": "The search can miss a lower path or minimum. A second one, with other random starts and twice the effort, moved 5 of 58 random cases' barriers by over 0.1 eV: one down by 0.4 eV (53%), and four up by 8 to 14%. Another learned potential led DFT to a barrier over 0.1 eV lower in 2 of 27 (by 4 to 5%), and to such a deeper minimum in 1 of 28 (by 7% of its binding). Cells about twice as large moved 10 barriers by 0.05 eV on average (1.5% of their mean, but 45% of the smallest), and their binding energies by up to 7%, though the cases that depend most on the k-mesh weren't among them. In 4 cases VASP, on the same structures, differed by up to 0.02 eV in the barrier (at most 8%) and up to 0.13 eV in the binding energy (29% of that one).", "definitions": "A minimum counts if the guest has pulled none of the sheet's atoms from its place and lies within 3.3 Å of the defect's axis, or else only where no other was found. A landing is the lowest such one that an atom dropped from that side relaxed into, which can lie within the sheet, or at which the proposed paths stopped at over 2.2 Å from the middle on that side, if the way from there has the same top. A barrier is the path's top over that landing, so it leaves out the energy to get away again afterwards. The binding energy is the free atom's and the empty sheet's, less that of the deepest minimum that counts, which needn't lie on the path. A height is over the sheet's middle plane, as that lies about the atom. The solid metal is hcp Cd.", "empty_sheet": {"cell": "Mo27Se53O1", "unstrained_lattice_constant_A": 3.304, "faces_are_alike": false, "widest_straight_channel_radius_to_the_nuclei_A": 1.83, "cell_moment_muB": {"r²SCAN+rVV10": 0.0, "HSE06+rVV10": 0.0, "rev-vdW-DF2": 0.0, "RPBE": 0.0}, "highest_filled_and_lowest_empty_level_from_the_upper_vacuum_eV": {"r²SCAN+rVV10": [-5.63, -4.09], "HSE06+rVV10": [-5.86, -3.95]}, "about": "This is the lowest form that was found from starts near the plain cut. One whose atoms have hopped to other sites could be lower.", "largest_move_as_the_opening_relaxed_A": 0.25}, "free_atom_moment_muB": {"r²SCAN+rVV10": 0.0, "HSE06+rVV10": 0.0, "rev-vdW-DF2": 0.0, "RPBE": 0.0}, "energies": {"barrier_from_above_eV": {"r²SCAN+rVV10": 4.96, "HSE06+rVV10": 4.45, "rev-vdW-DF2": 5.26, "RPBE": 5.58}, "barrier_from_below_eV": {"r²SCAN+rVV10": 4.68, "HSE06+rVV10": 4.22, "rev-vdW-DF2": 5.08, "RPBE": 5.63}, "binding_energy_eV": {"r²SCAN+rVV10": 0.52, "HSE06+rVV10": 0.49, "rev-vdW-DF2": 0.35, "RPBE": -0.21}, "top_over_the_free_atom_eV": {"r²SCAN+rVV10": 4.44, "HSE06+rVV10": 3.96, "rev-vdW-DF2": 4.91, "RPBE": 5.78}, "deepest_minimum_over_the_solid_metal_eV": {"r²SCAN+rVV10": 0.81}, "top_over_the_solid_metal_eV": {"r²SCAN+rVV10": 5.77}, "deepest_minimum_over_an_adatom_on_the_perfect_sheet_eV": {"r²SCAN+rVV10": -0.27, "HSE06+rVV10": -0.22, "rev-vdW-DF2": -0.18, "RPBE": 0.05}, "top_over_an_adatom_on_the_perfect_sheet_eV": {"r²SCAN+rVV10": 4.69, "HSE06+rVV10": 4.22, "rev-vdW-DF2": 5.08, "RPBE": 5.63}}, "agreement": {"barrier_from_above": "The 4 functionals span 1.13 eV (23% of r²SCAN+rVV10's value), and agree on the sign.", "binding_energy": "The 4 functionals span 0.73 eV (140% of r²SCAN+rVV10's value), and differ in sign.", "top_over_the_free_atom": "The 4 functionals span 1.82 eV (41% of r²SCAN+rVV10's value), and agree on the sign."}, "rates": {"about": "log₁₀ of the passages a second of an atom at the upper landing, by Arrhenius's law with an assumed, and not calculated, attempt frequency of 10¹³ per second. It leaves out getting away on the far side, and the atom's leaving by easier ways.", "at_100_C": {"r²SCAN+rVV10": -54.0, "HSE06+rVV10": -47.1, "rev-vdW-DF2": -58.0, "RPBE": -62.4, "spread_in_decades": 15.3}, "at_400_C": {"r²SCAN+rVV10": -24.1, "HSE06+rVV10": -20.3, "rev-vdW-DF2": -26.4, "RPBE": -28.8, "spread_in_decades": 8.5}}, "landing_from_above": {"height_A": 3.63, "nearest_neighbours_A": {"O": [2.53]}, "guest_hirshfeld_moment_muB": 0.0, "guest_bader_charge_e": 0.22, "largest_move_of_a_sheet_atom_A": 0.01, "cell_moment_muB": {"r²SCAN+rVV10": 0.0, "HSE06+rVV10": 0.0, "rev-vdW-DF2": 0.0, "RPBE": 0.0}, "highest_filled_and_lowest_empty_level_from_the_upper_vacuum_eV": {"r²SCAN+rVV10": [-5.33, -4.12], "HSE06+rVV10": [-5.47, -3.97]}}, "landing_from_below": {"height_A": -4.57, "nearest_neighbours_A": {"Se": [3.45, 3.45, 3.52]}, "guest_hirshfeld_moment_muB": 0.0, "guest_bader_charge_e": 0.08, "largest_move_of_a_sheet_atom_A": 0.02, "cell_moment_muB": {"r²SCAN+rVV10": 0.0, "HSE06+rVV10": 0.0, "rev-vdW-DF2": 0.0, "RPBE": 0.0}, "highest_filled_and_lowest_empty_level_from_the_upper_vacuum_eV": {"r²SCAN+rVV10": [-5.51, -4.09], "HSE06+rVV10": [-5.69, -3.96]}}, "top_of_the_path": {"height_A": -0.39, "nearest_neighbours_A": {"O": [2.22], "Se": [2.5, 2.68], "Mo": [2.56, 2.71, 3.02, 3.05]}, "guest_hirshfeld_moment_muB": 0.0, "guest_bader_charge_e": 0.56, "sheet_bonds_opened": ["Mo–O from 2.06 to 4.23 Å", "Mo–Se from 2.54 to 4.78 Å"], "sheet_bonds_made": ["Mo–Se from 4.30 to 2.63 Å", "Mo–Se from 4.24 to 2.61 Å"], "largest_move_of_a_sheet_atom_A": 1.8, "cell_moment_muB": {"r²SCAN+rVV10": 0.0, "HSE06+rVV10": 0.0, "rev-vdW-DF2": 0.0, "RPBE": 0.0}, "highest_filled_and_lowest_empty_level_from_the_upper_vacuum_eV": {"r²SCAN+rVV10": [-5.18, -4.54], "HSE06+rVV10": [-5.45, -4.4]}, "energy_of_bending_the_sheet_alone_eV": 5.77}, "path": {"about": "From above to below, in r²SCAN+rVV10, without the finer mesh. Energies count from the landing from above, and the images' include the smearing's entropy.", "steps": [{"minimum_eV": 0.0, "height_A": 3.63, "nearest_neighbours_A": {"O": [2.53]}}, {"hop": "climbed", "top_eV": 4.94, "images_height_A": [3.63, 3.0, 2.33, 0.67, -0.39, -1.57, -3.46, -4.18, -4.57], "images_eV": [0.0, 2.11, 4.41, 4.91, 4.94, 4.87, 4.63, 4.33, 0.29], "images_cell_moment_muB": [0.0, 0.0, 0.0, 0.0, 0.0, 0.0, 0.0, 0.0, 0.0]}, {"minimum_eV": 0.29, "height_A": -4.57, "nearest_neighbours_A": {"Se": [3.45, 3.45, 3.52]}}], "crosses_this_far_from_the_axis_A": 1.2, "higher_paths_tops_eV": [5.23]}, "structures": {"about": "Cartesian positions in Å, from r²SCAN+rVV10, of the guest and of 24 of the sheet's atoms about its way.", "cell": [[14.866, 8.583, 0.0], [-14.866, 8.583, 0.0], [0.0, 0.0, 17.0]], "empty": ["Mo 3.28 -1.89 -0.03", "Mo 1.55 0.89 -0.09", "Se 3.20 0.01 1.62", "Se 3.30 0.01 -1.68", "Se -4.94 2.85 1.67", "Mo -1.55 0.89 -0.10", "O 0.00 0.00 0.93", "Se 0.00 0.00 -1.90", "Mo -3.29 3.79 0.00", "Se -1.61 2.77 1.62", "Se -1.66 2.85 -1.68", "Mo 0.00 3.79 -0.03", "Se 1.61 2.77 1.62", "Se 1.66 2.85 -1.68", "Mo -1.63 -4.75 0.00", "Mo -3.28 -1.90 -0.03", "Se -1.59 -2.78 1.62", "Se -1.64 -2.86 -1.68", "Mo 0.00 -1.78 -0.10", "Se 1.59 -2.78 1.62", "Se 1.64 -2.86 -1.68", "Mo -4.93 0.96 0.00", "Se -3.20 0.01 1.62", "Se -3.30 0.01 -1.68"], "landing_from_above": ["Cd 0.00 0.00 3.47", "Mo 3.28 -1.89 -0.02", "Mo 1.55 0.90 -0.10", "Se 3.20 0.01 1.63", "Se 3.30 0.01 -1.69", "Se -4.94 2.85 1.67", "Mo -1.55 0.90 -0.10", "O 0.00 0.00 0.93", "Se 0.00 0.00 -1.90", "Mo -3.30 3.79 0.00", "Se -1.61 2.77 1.63", "Se -1.66 2.85 -1.69", "Mo 0.00 3.79 -0.02", "Se 1.61 2.76 1.63", "Se 1.66 2.85 -1.69", "Mo -1.63 -4.75 0.00", "Mo -3.28 -1.89 -0.02", "Se -1.59 -2.78 1.63", "Se -1.64 -2.87 -1.69", "Mo 0.00 -1.79 -0.10", "Se 1.59 -2.78 1.63", "Se 1.64 -2.87 -1.69", "Mo -4.93 0.96 0.00", "Se -3.20 0.01 1.63", "Se -3.30 0.01 -1.69"], "landing_from_below": ["Cd -1.92 1.11 -4.65", "Mo 3.28 -1.89 -0.03", "Mo 1.54 0.89 -0.10", "Se 3.20 0.01 1.62", "Se 3.30 0.01 -1.69", "Se -4.94 2.85 1.67", "Mo -1.55 0.89 -0.11", "O -0.01 0.00 0.92", "Se 0.01 0.00 -1.92", "Mo -3.30 3.79 0.00", "Se -1.61 2.76 1.61", "Se -1.66 2.86 -1.69", "Mo 0.00 3.79 -0.03", "Se 1.61 2.77 1.62", "Se 1.66 2.85 -1.69", "Mo -1.63 -4.75 0.01", "Mo -3.28 -1.90 -0.03", "Se -1.59 -2.78 1.62", "Se -1.64 -2.87 -1.69", "Mo 0.00 -1.78 -0.10", "Se 1.59 -2.78 1.62", "Se 1.64 -2.86 -1.69", "Mo -4.93 0.96 0.00", "Se -3.20 0.01 1.61", "Se -3.31 0.01 -1.69"], "top_of_the_path": ["Cd -1.21 0.18 -0.53", "Mo 3.43 -2.00 -0.07", "Mo 1.78 0.70 -0.18", "Se 3.34 -0.10 1.60", "Se 3.54 -0.09 -1.75", "Se -4.87 2.83 1.63", "Mo -3.04 1.88 0.00", "O 0.47 -0.33 0.83", "Se 0.56 -0.35 -2.22", "Mo -3.28 4.34 0.05", "Se -1.73 3.11 1.73", "Se -1.78 3.19 -1.73", "Mo -0.07 3.82 0.00", "Se 1.53 2.60 1.56", "Se 1.58 2.76 -1.68", "Mo -1.59 -4.73 -0.02", "Mo -3.29 -1.95 -0.07", "Se -1.48 -2.74 1.53", "Se -1.58 -2.90 -1.74", "Mo 0.30 -2.06 -0.21", "Se 1.77 -2.91 1.61", "Se 1.89 -3.08 -1.79", "Mo -5.29 0.73 0.03", "Se -3.40 -0.03 1.63", "Se -3.59 0.00 -1.74"]}, "run_times": ["relaxation with r²SCAN+rVV10 in our DFT code (3 atoms): 7 s on 8 vCPUs (AMD EPYC).", "starting structures, relaxed by the learned potential PET-MAD-S 1.6 (81 atoms): 52 s on 4 vCPUs (AMD EPYC).", "r²SCAN+rVV10 relaxations in our DFT code, with searches for lower electronic states, 11 runs (81 to 82 atoms): 172 to 470 s each on 16 vCPUs (AMD EPYC, AMD EPYC 9755).", "a search for resting places and paths, by the learned potential PET-MAD-S 1.6 (82 atoms): 866 s on 8 vCPUs (AMD EPYC).", "r²SCAN+rVV10 climbing elastic band in our DFT code, with a search for lower electronic states at its top, 4 runs (82 atoms): 2,648 to 10,207 s each on 16 vCPUs (AMD EPYC, Intel Xeon).", "single points in our DFT code, with searches for lower electronic states, by r²SCAN+rVV10, rev-vdW-DF2, RPBE, 5 runs (1 to 82 atoms): 30 to 4,571 s each on 16 vCPUs (AMD EPYC, Intel Xeon).", "HSE06+rVV10 single point in our DFT code, started from r²SCAN+rVV10's, with searches for lower electronic states, 4 runs (1 to 82 atoms): 18 to 152 s each on one H100.", "single points in our DFT code, with searches for lower electronic states, by r²SCAN+rVV10 (81 atoms): 602 s on 16 vCPUs (Intel Xeon).", "HSE06+rVV10 single point in our DFT code, started from r²SCAN+rVV10's, with searches for lower electronic states (81 atoms): 54 s on one H200.", "r²SCAN+rVV10 relaxation of the solid metal in our DFT code (2 atoms): 16 s on 8 vCPUs (Intel Xeon)."]}